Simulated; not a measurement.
{"film": "amorphous Ga–Zn oxide (Ga:Zn = 5:1)", "defect": "one H in an oxygen vacancy", "method": "Plane-wave PAW DFT in VASP 6.6.1, with the potentials In_d, Ga_d_GW, Zn, O and H, at 450 eV, in a periodic amorphous cell of about 72 metal atoms, made self-consistent at the one k-point (¼, ¼, ¼). Each run begins with a rough one in PBEsol, which in a charged cell gives a BRMIX warning, as it starts from neutral atoms. Every run is a single point at a structure that r²SCAN relaxed in our DFT code, in a cell that a learned potential had quenched. A defect's structure is a minimum from a search about one site. It needn't be the lowest there, nor its charge the stable one. The cell has one defect for about 100 O, and a uniform background cancels any charge. Its O are matched to the perfect film's by the least movement, which also names any vacant site, and a distance from the defect is from the nearest of that site and its H. r²SCAN and LAK are meta-GGAs, and HSE06 is a screened hybrid. A hyperfine coupling, as ESR or ENDOR sees it, is between the cell's one unpaired electron and a nucleus, with the atoms at rest, scalar relativity and no spin–orbit coupling. It has an isotropic (Fermi contact) part and a dipolar one, and its principal values include both. The core's polarisation is included for O, and left out for the metals. The nuclear g-factors are 5.586 for ¹H, −0.758 for ¹⁷O, 1.231 for ¹¹⁵In, 1.344 for ⁶⁹Ga and 0.350 for ⁶⁷Zn, from PySCF's table. An atom's spin is that within its own sphere, so the atoms' spins add up to less than one, and H's small sphere holds only about 37% of a neutral H atom's. The spread is the share of the atoms over which the spin lies, by the participation ratio of their spins' sizes. The pattern's standard deviation is that in field of all the ESR lines together, resolved splittings included, from the couplings of all the cell's In, Ga and H, taken as those isotopes, over all directions, at a g of 2 and in a much greater field. It isn't one line's width, and where one nucleus gives most of it, ESR may see separate lines. In, Ga and Zn count as bonded to O within 2.65, 2.35 and 2.5 Å, and to H within 2.45, 2.2 and 2.25, and H to O within 1.3.", "film's_making": "The film is modelled by 8 cubic, periodic and stoichiometric cells of 174 atoms, with no surface and no hydrogen of their own. A learned potential cooled each from a melt, at 10 K/ps from 1,900 to 700 K, at no pressure. r²SCAN relaxed the cells to zero pressure, though a cube keeps a shear stress of about 1 GPa, and aged them: it put a vacancy (neutral, and +2) or a proton at each O, or a hydride beside each metal atom, relaxed, undid that and relaxed again, and kept any form that was over 0.04 eV lower with no O–O or metal–metal bond. A wider search can still find lower ones. A sputtered or ALD film isn't made so, and its structure may differ.", "known_errors": "Such a form is almost never the stable one, and many sites have none. Of about 2,100, 99% lay over the mean of the two neighbouring charges in HSE06, and a neutral H atom by 1.7 to 3.2 eV. In eight small radicals in r²SCAN, each element's largest principal values were on average within 3% of those of PySCF with all electrons. In another, whose spin lies in a p orbital of O, r²SCAN's isotropic part there was 50% too large, and HSE06's 4%. At a Zn with spin in its d shell, the core's term that is left out can exceed the isotropic coupling. In six defects' cells in r²SCAN, four k-points moved the largest isotropic coupling by at most 3%, though in three the gap closed, so a larger cell, which wasn't tried, might not hold the electron so. LAK's and HSE06's values are at r²SCAN's structure, and would differ at their own. No second code has repeated a film.", "lab_check": "Against the largest principal values at ten nuclei, of interstitial Zn in ZnSe, H in CaF₂, muonium in MgO and the radicals ZnH, GaO and InO, HSE06's median miss was 5%, with eight within 30%, which passes our bars of 15% and three quarters. r²SCAN's was 5%, and LAK's 6%. But the only Ga and In among them, in GaO and InO, were 46 and 68% too small in HSE06, 30 and 44% in r²SCAN, and 10 and 12% in LAK. We found no measured coupling of a vacancy, or in a film.", "series": "Hyperfine couplings: single H atoms in oxygen vacancies in amorphous Ga–Zn oxide (Ga:Zn = 5:1)", "cell": {"name": "cell 7, site 93", "atoms_with_no_defect": "Ga60 Zn12 O102", "side_Å": 12.86, "film's_density_g/cm³": 5.2}, "charge": "0", "hydrogen_is": "H on metal", "metals_about_the_vacant_site_in_the_perfect_film": "Ga3", "atoms_within_4_Å_of_the_defect_or_described_below,_by_their_numbers_in_this_cell,_xyz_in_Å": "the vacant site: 0.91 0.83 -1.91; H 173: 0.00 0.00 0.00; Ga 55: -0.64 0.50 1.37; Ga 8: 0.34 0.12 -3.28; O 129: -0.71 1.32 -2.11; Ga 11: 2.53 0.36 -1.48; Ga 46: 0.20 2.32 -0.91; O 143: 2.03 1.95 -0.77; O 128: -0.06 2.37 0.90; O 120: -2.12 -0.71 1.27; O 113: 1.46 -1.44 -3.05; O 119: 2.53 -0.99 -0.23; O 148: 0.32 -0.40 2.72; O 100: 0.61 1.19 -4.79; Zn 69: 1.33 -2.30 -1.23; O 112: -0.30 -2.89 -0.47; Ga 18: -1.59 -2.43 0.72; O 123: -1.31 -0.54 -3.63; O 82: 0.72 3.98 -1.51; Ga 44: 2.34 1.84 -4.66; O 141: 2.82 3.07 -3.40; Ga 21: 2.61 3.66 -1.55; O 91: 4.28 0.54 -2.09; Ga 59: -2.45 0.70 -2.64; O 132: -1.63 1.58 2.76; O 73: -3.43 0.48 -0.92; O 84: 3.37 0.29 -4.82; Ga 22: -3.79 -0.76 0.35; Ga 15: -0.08 -2.09 3.31; Ga 1: 1.35 3.27 1.71; Ga 6: 1.60 -2.74 -4.41; Ga 36: 3.91 -1.25 0.95", "about_this_form": ["A wider search in r²SCAN has since found a lower form at this site and charge."], "electrons": "one more than O²⁻, OH⁻, H⁻ and H₂ need", "spin's_spread": {"r²SCAN": 0.045, "LAK": 0.044, "HSE06": 0.041}, "atom_with_the_most_spin_in_its_sphere": {"r²SCAN": "Ga 11", "LAK": "Ga 11", "HSE06": "Ga 11"}, "nuclei,_which_are_any_H_and_the_atoms_with_the_most_spin_or_contact_density": [{"nucleus": "¹H of atom 173", "neighbours_(and_how_many_O_each_metal_has)": "Ga at 1.59 Å (4 O); nearest O at 2.53 and 2.57 Å", "spin_in_s,_p_and_d": {"r²SCAN": "0.004 0.000 0.000", "LAK": "0.004 0.000 0.000", "HSE06": "0.003 0.000 0.000"}, "isotropic_coupling_MHz": {"r²SCAN": 17.5, "LAK": 14.8, "HSE06": 12.4}, "principal_values_MHz": {"r²SCAN": [15.4, 15.4, 21.7], "LAK": [12.7, 12.7, 19.1], "HSE06": [10.0, 10.1, 17.0]}}, {"nucleus": "⁶⁹Ga of atom 11", "neighbours": "O at 1.81, 1.84 and 1.86 Å; nearest metal Ga at 2.84 Å", "from_the_defect_Å": 1.74, "in_the_perfect_film": "O at 1.79, 1.82, 1.85 and 1.87 Å; nearest metal Ga at 3.04 Å", "moved_from_there_Å": 0.59, "spin_in_s,_p_and_d": {"r²SCAN": "0.084 0.094 0.010", "LAK": "0.087 0.096 0.009", "HSE06": "0.087 0.098 0.012"}, "isotropic_coupling_MHz": {"r²SCAN": 1633, "LAK": 1684, "HSE06": 1664}, "principal_values_MHz": {"r²SCAN": [1571, 1572, 1755], "LAK": [1617, 1618, 1817], "HSE06": [1599, 1600, 1792]}}, {"nucleus": "¹⁷O of atom 113", "neighbours_(and_how_many_O_each_metal_has)": "Ga at 1.89 Å (4 O), Ga at 1.94 Å (4 O), Zn at 2.01 Å (4 O)", "from_the_defect_Å": 2.6, "in_the_perfect_film": "Ga at 1.85 Å (4 O), Ga at 1.87 Å (4 O), Zn at 2.00 Å (4 O)", "moved_from_there_Å": 0.17, "spin_in_s,_p_and_d": {"r²SCAN": "0.021 0.084 0.000", "LAK": "0.021 0.088 0.000", "HSE06": "0.022 0.080 0.000"}, "isotropic_coupling_MHz": {"r²SCAN": -195, "LAK": -193, "HSE06": -197}, "principal_values_MHz": {"r²SCAN": [-177, -178, -228], "LAK": [-177, -177, -225], "HSE06": [-179, -180, -231]}}, {"nucleus": "¹⁷O of atom 143", "neighbours_(and_how_many_O_each_metal_has)": "Ga at 1.81 Å (3 O), Ga at 1.88 Å (4 O), Ga at 1.97 Å (5 O)", "from_the_defect_Å": 1.96, "in_the_perfect_film": "Ga at 1.79 Å (4 O), Ga at 1.99 Å (5 O), Ga at 1.99 Å (6 O)", "moved_from_there_Å": 0.8, "spin_in_s,_p_and_d": {"r²SCAN": "0.005 0.080 0.000", "LAK": "0.005 0.082 0.000", "HSE06": "0.005 0.078 0.000"}, "isotropic_coupling_MHz": {"r²SCAN": -40.8, "LAK": -45.1, "HSE06": -38.9}, "principal_values_MHz": {"r²SCAN": [-24.2, -24.5, -73.7], "LAK": [-29.2, -29.4, -76.7], "HSE06": [-22.5, -23.0, -71.2]}}, {"nucleus": "⁶⁹Ga of atom 8", "neighbours": "O at 1.82, 1.87, 1.94 and 1.97 Å; nearest metal Ga at 2.84 Å", "from_the_defect_Å": 1.64, "in_the_perfect_film": "O at 1.80, 1.85, 1.85 and 1.85 Å; nearest metal Ga at 2.96 Å", "moved_from_there_Å": 0.28, "spin_in_s,_p_and_d": {"r²SCAN": "0.035 0.035 0.013", "LAK": "0.034 0.034 0.013", "HSE06": "0.035 0.037 0.015"}, "isotropic_coupling_MHz": {"r²SCAN": 684, "LAK": 651, "HSE06": 671}, "principal_values_MHz": {"r²SCAN": [654, 657, 742], "LAK": [619, 620, 714], "HSE06": [639, 642, 730]}}, {"nucleus": "⁶⁹Ga of atom 6", "neighbours": "O at 1.80, 1.83, 1.88 and 1.89 Å; nearest metal Ga at 3.07 Å", "from_the_defect_Å": 4.41, "in_the_perfect_film": "O at 1.80, 1.83, 1.86 and 1.87 Å; nearest metal Ga at 3.11 Å", "moved_from_there_Å": 0.18, "spin_in_s,_p_and_d": {"r²SCAN": "0.011 0.011 0.002", "LAK": "0.010 0.011 0.002", "HSE06": "0.010 0.011 0.002"}, "isotropic_coupling_MHz": {"r²SCAN": 213, "LAK": 194, "HSE06": 185}, "principal_values_MHz": {"r²SCAN": [205, 205, 229], "LAK": [186, 187, 211], "HSE06": [177, 177, 201]}}, {"nucleus": "⁶⁹Ga of atom 36", "neighbours": "O at 1.84, 1.86, 1.86 and 1.86 Å; nearest metal Ga at 2.75 Å", "from_the_defect_Å": 4.21, "in_the_perfect_film": "O at 1.84, 1.85, 1.86 and 1.86 Å; nearest metal Ga at 2.75 Å", "moved_from_there_Å": 0.08, "spin_in_s,_p_and_d": {"r²SCAN": "0.004 0.003 0.000", "LAK": "0.003 0.003 0.000", "HSE06": "0.003 0.003 0.000"}, "isotropic_coupling_MHz": {"r²SCAN": 71.6, "LAK": 63.4, "HSE06": 62.6}, "principal_values_MHz": {"r²SCAN": [69.3, 69.5, 75.8], "LAK": [61.1, 61.2, 67.7], "HSE06": [60.4, 60.5, 67.0]}}], "ESR_pattern's_standard_deviation_mT": {"whole": {"r²SCAN": 71.5, "LAK": 72.8, "HSE06": 72.2}, "without_the_nucleus_that_adds_most": {"r²SCAN": 29.0, "LAK": 27.5, "HSE06": 28.1}}, "run_times": ["r²SCAN single point with spin, and hyperfine couplings, in VASP (174 atoms): 1,719 s on 16 vCPUs (Intel Xeon).", "LAK single point with spin, and hyperfine couplings, in VASP (174 atoms): 1,731 s on 16 vCPUs (AMD EPYC).", "HSE06 single point with spin, and hyperfine couplings, in VASP (174 atoms): 3,998 s on 32 vCPUs (AMD EPYC)."]}